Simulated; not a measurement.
{"formula": "C18H20Cl6N2O2Pt", "space_group": "P-1", "property": "Bader charges", "method": {"name": "r²SCAN+rVV10, with Bader's analysis of the density", "program": "our DFT code", "known_error": "In our tests on over 100 crystals, our DFT code's and VASP's mean charges of an element differed by 0.01 e in the median, and by about 0.3 e at most, in perchlorates, where our DFT code's match a calculation with all the electrons."}, "notes": ["Sites are numbered by element in the order of the structure's list, and are given only where an element's atoms differ by 0.05 e or more.", "A Bader charge is not an oxidation state: in a salt it's usually smaller, and in an alloy it also counts how the atoms share the space.", "Our own script averages the atoms' charges, and gives any maximum of the density on a bond between two like atoms of a non-metal or metalloid to those atoms.", "The values leave out spin–orbit coupling.", "The remaining notes are on the crystal's structure and ground state.", "In a crystal of molecules, the gap in r²SCAN+rVV10 was typically 35 to 45% narrower than by G₀W₀ in our tests.", "With spin–orbit coupling a gap in r²SCAN+rVV10 is usually too narrow, so it needn't be nearer the real one than the gap without."], "structure": {"cell": {"a": 7.037, "b": 7.994, "c": 10.629, "alpha": 80.38, "beta": 68.76, "gamma": 79.21}, "sites": [["N", "2i", 0.359, 0.4954, 0.2812], ["H", "2i", 0.1129, 0.4251, 0.7426], ["H", "2i", 0.1317, 0.1973, 0.6034], ["H", "2i", 0.1689, 0.7187, 0.7529], ["H", "2i", 0.2227, 0.1048, 0.3714], ["H", "2i", 0.3159, 0.9043, 0.5429], ["H", "2i", 0.2998, 0.3008, 0.9555], ["H", "2i", 0.3767, 0.3072, 0.1668], ["H", "2i", 0.4078, 0.8013, 0.3168], ["H", "2i", 0.4313, 0.573, 0.1922], ["H", "2i", 0.486, 0.8009, 0.0542], ["Pt", "1a", 0, 0, 0], ["C", "2i", 0.1753, 0.5085, 0.6505], ["C", "2i", 0.1956, 0.2812, 0.5115], ["C", "2i", 0.207, 0.6713, 0.6558], ["C", "2i", 0.2248, 0.4468, 0.524], ["C", "2i", 0.247, 0.2292, 0.3851], ["C", "2i", 0.2894, 0.7776, 0.5354], ["C", "2i", 0.3081, 0.5561, 0.4039], ["C", "2i", 0.3312, 0.3403, 0.2695], ["C", "2i", 0.34, 0.722, 0.4101], ["O", "2i", 0.4386, 0.3143, 0.9473], ["Cl", "2i", 0.0467, 0.7012, 0.0147], ["Cl", "2i", 0.1802, 0.9851, 0.1486], ["Cl", "2i", 0.3055, 1.0048, 0.8146]], "relaxed_in": "r²SCAN+rVV10", "starting_structure": "a measured one from the Crystallography Open Database"}, "values": {"mean_charges_e": {"N": -1.38, "H": 0.26, "Pt": 1.09, "C": 0.09, "O": -1.21, "Cl": -0.46}, "charges_of_unlike_sites_e": {"H1": 0.11, "H2": 0.11, "H3": 0.12, "H4": 0.1, "H5": 0.06, "H6": 0.61, "H7": 0.19, "H8": 0.1, "H9": 0.56, "H10": 0.61, "C1": -0.04, "C2": -0.03, "C3": -0.03, "C4": 0.01, "C5": 0.02, "C6": -0.03, "C7": 0.43, "C8": 0.54, "C9": -0.02}, "mean_basin_volumes_Å3": {"N": 14.1, "H": 4.8, "Pt": 14.2, "C": 10.3, "O": 19.4, "Cl": 29.7}}, "ground_state": {"method": "r²SCAN+rVV10", "program": "our DFT code", "energy_above_hull_meV_per_atom": 150, "magnetic_order": "none"}, "run_times": {"this_property": ["Our DFT code, r²SCAN+rVV10 single point with Bader charges (49 atoms, 90 k-points): 36 s on 16 vCPUs (AMD EPYC)."]}}